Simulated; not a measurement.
{"step": "Mo(NH)I3* + H* → Mo(NH)I2* + HI*", "face": "β-Mo₂N(001)", "about": "Part of a network of reactions for the thermal atomic layer deposition of Mo2N on itself. The slab was cut from the crystal at rev-vdW-DF2's lattice (a = 4.244, c = 7.987 Å), and is 10.3 Å thick, with its lowest 67% of atoms held and Mo and N outermost. In rev-vdW-DF2 it had the lowest surface energy of 12 endings with the film's own formula, of 8 low-index faces that aren't polar, each in its smallest cell. In rev-vdW-DF2's tests of this slab with Cl, CO and an adatom, a finer k-mesh than the energies' moved an energy of adsorption by up to 0.03 eV (1.3%), a wider cell (where the site was the same) by 0.01 eV (0.4%), and more held layers by 0.01 eV (0.6%), where the percentages are of those energies' mean size. In rev-vdW-DF2 3.5% of the bulk crystal's phonon modes are imaginary, down to 125i cm⁻¹, so it may distort, though this slab didn't. By that functional's static energies this ending would take up more N wherever the film is stable, so a lone fragment here binds to a face that would probably be partly covered. Vibrations are taken on a rigid slab, so by the reduced mass the stretch of a bond to one of its N, other than H's, can be a quarter or more too low. The film is taken to be this form of the crystal, though it may grow in another, or be amorphous.", "method": "Plane-wave PAW DFT in our DFT code. rev-vdW-DF2 made the structures and vibrations, from starts that learned potentials proposed, and r²SCAN+rVV10, optB88-vdW and RPBE are single points on those structures. optB88-vdW is close kin to rev-vdW-DF2, so their agreement shows little, and RPBE has no dispersion, so it binds large fragments too weakly. A star marks what is adsorbed. Each fragment is alone in its cell on a clean face, where a film that grows is crowded and rough. Energies are electronic, with no zero-point energy unless they say so. The slab is Mo72N36, with its lowest 72 atoms held, in a cell of 1.08 nm² by 27.5 Å, with a dipole correction. Its k-mesh is 2×2 shifted for structures and 3×3 shifted for energies, which are extrapolated from a Gaussian smearing of 0.2 eV. Each energy had a search for lower electronic states. rev-vdW-DF2's also tested for a magnet, and the other methods have spin only where it found one. Wavenumbers are with the slab held still, so by the reduced mass the stretch of a bond to one of its atoms is too low, by up to about half where that atom is much the lighter. Reactants and products are each at their lowest found, and apart, from runs that aren't among those timed here. Atoms count as bonded within 1.22 times the sum of their covalent radii plus 0.1 Å, and hollows of different stacking aren't told apart.", "search": "The learned potential PET-MAD began 36 scans and 80 guesses with the bonds half made, and refined the lowest. DFT tried 1 of the lowest paths, and a lower one may exist. Moves between sites and conformers are taken to be faster than the step. One calculator jumped between all these structures, which is the likely cause of any warning on its trajectory's energy.", "known_errors": ["Against 15 barriers of small molecules on Ru, Rh, Ir and NiAl, derived from measurements (three are those of functionals that match molecular beams, one of them RPBE), the mean absolute error was 0.41 eV (46% of the mean size) in rev-vdW-DF2, 0.50 (55%) in r²SCAN+rVV10, 0.35 (39%) in optB88-vdW and 0.16 (18%) in RPBE. On average rev-vdW-DF2 put the 7 from the gas 0.56 eV (77%) too low, the 5 splittings on the surface 0.29 eV (31%) too low and the 3 recombinations 0.28 eV (22%) too high. In rev-vdW-DF2, 29 differences between them of over 0.2 eV (0.87 on average) were 58% off, and 86% had the right sign. So rev-vdW-DF2 missed our pass mark (0.2 eV and 25%, with differences under 50% off and 85% right in sign). RPBE met it. Trends between faces are barely tested. No measured case had a halogen, a precursor or a large ligand, or was on Mo or a silicide.", "In all 26 whole reactions that were checked against tabulated enthalpies (of metal halides, carbonyls and RuO₄), all four methods put the way from the gaseous precursor to the film too far uphill, by a mean 1.6 to 1.9 eV a molecule (47% to 57% of the mean size). Their spread doesn't show this error, and how it's shared among the steps is unknown.", "A random 162 steps were searched again on PET-MAD alone, about three times as hard and from another seed. In rev-vdW-DF2 its top was over 0.1 eV lower (about 14% of a typical barrier) in 24, and that much higher in 11. Only 10 of the lower ones were converged saddles that lead to the products, and those were at most 0.5 eV lower.", "As a test of the program alone, VASP made r²SCAN+rVV10 single points on the same structures for 1099 steps of smaller fragments without spin. Its barriers differed from our DFT code's by a mean 0.004 eV (0.6% of their mean size), and by at most 0.03."], "outcome": "On the lowest proposed path DFT couldn't converge this step's saddle, so the barrier is only an estimate, which may be too high or too low. The top is no stationary point: DFT relaxed it with its reacting coordinates held where PET-MAD's path was highest, and with springs on any other bond within the adsorbate that was about to part. Its distances from the slab were held too, as a first relaxation slid away from that point or was otherwise unsound. ", "reaction_energy_eV": {"rev-vdW-DF2": 1.75, "r²SCAN+rVV10": 1.79, "optB88-vdW": 1.66, "RPBE": 1.65, "range": "0.14 eV, 8% of their mean size (0.13 eV without RPBE)", "signs": "agree"}, "in_rev-vdW-DF2": {"apart": {"Mo(NH)I3*": "Mo to 4 Mo; I to 1 Mo (×3); N to 1 Mo", "H*": "H to 4 Mo", "Mo(NH)I2*": "Mo to 3 Mo; I to 2 Mo (×2); N to 1 Mo", "HI*": "I to 2 Mo"}, "at_the_top": {"bonds_to_the_slab_Å": {"Mo1–Mo(s)": [2.33, 2.73], "I2–Mo(s)": [3.08], "I3–Mo(s)": [2.89], "I4–Mo(s)": [3.11], "N5–Mo(s)": [2.1, 2.13], "H7–Mo(s)": [2.02]}, "own_bonds_Å": {"Mo1–I3": 2.78, "Mo1–I4": 2.8, "Mo1–N5": 2.0, "N5–H6": 1.03, "I2–H7": 1.74}, "bader_charge_e": -1.23, "bader_charges_e": {"Mo1": 0.78, "I2": -0.16, "I3": -0.41, "I4": -0.44, "N5": -1.19, "H6": 0.36, "H7": -0.17}, "work_function_eV": {"clean": 4.15, "with_it": 4.3}, "d_band_centre_of_the_bonded_atoms_when_clean_eV": -0.3, "largest_move_of_a_slab_atom_Å": 0.37, "wavenumbers_cm-1": "420i 32i 15i 39 40 49 58 72 87 115 147 192 202 322 482 579 643 679 846 1232 3259", "structure_Å": "Mo1 0.00 0.00 1.83; I2 4.68 0.16 2.80; I3 1.26 -2.34 2.65; I4 -1.14 2.46 2.53; N5 -1.51 -1.20 1.32; H6 -2.19 -1.29 2.09; H7 5.32 -0.35 1.26; Mo(s) 1.04 0.35 -0.22; Mo(s) -1.88 0.26 -0.13; Mo(s) 4.18 0.40 -0.22; Mo(s) 1.05 -2.64 -0.21; Mo(s) -1.92 3.36 -0.34; Mo(s) -1.93 -2.54 -0.29"}}, "doubts": ["Some of these results are doubtful; see the notes after them."], "notes_on_the_results": {"doubts": ["Mo(NH)I3* had the program's warning on its electronic state: density in vacuum.", "Mo(NH)I2* had the program's warning on its electronic state: density in vacuum."]}, "run_times": ["a search for a fragment's poses with the learned potential PET-MAD (114 atoms): 1,048 s on 16 vCPUs (AMD EPYC).", "a search for a step's saddles with the learned potential PET-MAD (115 atoms): 2,033 s on 16 vCPUs (Intel Xeon).", "rev-vdW-DF2 search for a saddle and its ends in our DFT code, with the learned potential PET-MAD choosing the steps (115 atoms): 2,100 s on 16 vCPUs (Intel Xeon).", "rev-vdW-DF2 relaxation of a slab in our DFT code (108 atoms): 56 s on 16 vCPUs (AMD EPYC).", "rev-vdW-DF2 single point on a slab in our DFT code, with a search for lower electronic states, 3 runs (108 to 115 atoms): 31 to 1,487 s each on 16 vCPUs (AMD EPYC, Intel Xeon).", "r²SCAN+rVV10 single point on a slab in our DFT code, with a search for lower electronic states, 2 runs (108 to 115 atoms): 227 to 263 s each on 16 vCPUs (AMD EPYC).", "optB88-vdW single point on a slab in our DFT code, with a search for lower electronic states, 2 runs (108 to 115 atoms): 95 to 191 s each on 16 vCPUs (Intel Xeon).", "RPBE single point on a slab in our DFT code, with a search for lower electronic states, 2 runs (108 to 115 atoms): 122 to 265 s each on 16 vCPUs (Intel Xeon).", "rev-vdW-DF2 relaxation of a held top in our DFT code, with the learned potential PET-MAD choosing the steps (115 atoms): 568 s on 16 vCPUs (Intel Xeon).", "rev-vdW-DF2 force constants of an adsorbate by finite differences in our DFT code, 2 runs (115 atoms): 822 to 1,034 s each on 16 vCPUs (Intel Xeon)."]}